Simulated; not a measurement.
{"formula": "Tl2Cr3O12", "space_group": "Pbcn", "property": "orbital make-up of the electronic states", "method": {"name": "r²SCAN, with Löwdin's projections of the states", "program": "our DFT code", "known_error": "In our tests on 61 crystals, our DFT code and VASP agreed within 0.05 eV on a centre and 1 point on a share nine times in ten, but another choice of orbitals often changes a share by 10 to 60% of itself, and typically moves a centre by 0.1 eV, or by 0.3 for an early metal's d and 0.7 for a metal's p."}, "notes": ["Our DFT code projects the states on free atoms' orbitals, made orthogonal by Löwdin's method, and our own script averages over energy, so counts and shares are approximate.", "A shell's centre is the mean energy of the middle 80% of its filled states, over all its element's atoms, and its marks are the means around their 10% and 90% points. Its count includes its share of the bonds, so a formally empty shell has one too.", "What a shell has below the lowest energy that is counted, as in the 2s bands of N, O and F, is left out, so its count can be short.", "Energies are from the valence-band top, and states are counted down to −12 eV, or −17 for Tl 6s. A shell may have gaps between its marks, so its centre is a mean and needn't be a level. Weight in a distant band can pull a mark far out, and the centre too.", "The shares of the highest filled and the lowest empty state are means over any states that are degenerate with them. Those within 0.3 eV can differ, since a flatter band nearby can outweigh that state.", "The rest of the states lies in shells that aren't named, such as most elements' outer s, or in no orbital, as between the atoms. Most metals' empty p shells aren't projected on, so their neighbours' counts and shares take in part of that weight.", "These states are calculated without spin–orbit coupling, which would split Tl 6p.", "The remaining notes are on the crystal's structure and ground state.", "The gap in r²SCAN is typically 20 to 30% too narrow, by our tests."], "structure": {"cell": {"a": 12.932, "b": 8.74, "c": 8.787}, "sites": [["Tl", "8d", 0.0931, 0.2472, 0.1034], ["Cr", "4c", 0, 0.6075, 0.25], ["Cr", "8d", 0.1679, 0.1168, 0.4701], ["O", "8d", 0.072, 0.2811, 0.8577], ["O", "8d", 0.0735, 0.5, 0.6431], ["O", "8d", 0.0834, 0.2218, 0.3583], ["O", "8d", 0.0996, 0.0056, 0.583], ["O", "8d", 0.2386, 0.2326, 0.5765], ["O", "8d", 0.2392, 0.0179, 0.3652]], "relaxed_in": "r²SCAN", "starting_structure": "a measured one from the Crystallography Open Database"}, "values": {"filled_shells": {"Tl 6s": {"electrons_per_atom": 0.7, "centre_eV": -5.46, "lower_mark_eV": -5.9, "upper_mark_eV": -2.4}, "Tl 6p": {"electrons_per_atom": 0.6, "centre_eV": -3.48, "lower_mark_eV": -4.4, "upper_mark_eV": -1.2}, "Cr 3d": {"electrons_per_atom": 3.9, "centre_eV": -3.43, "lower_mark_eV": -4.6, "upper_mark_eV": -2.4}, "O 2p": {"electrons_per_atom": 4.7, "centre_eV": -2.0, "lower_mark_eV": -4.4, "upper_mark_eV": -0.3}}, "shares_within_0.3_eV_of_the_valence_band_top_percent": {"O 2p": 96, "Cr 3d": 1, "the rest": 3}, "shares_within_0.3_eV_of_the_conduction_band_bottom_percent": {"Cr 3d": 38, "Tl 6s": 25, "O 2p": 25, "Tl 6p": 1, "the rest": 11}, "shares_of_the_highest_filled_state_percent": {"O 2p": 96, "the rest": 4}, "shares_of_the_lowest_empty_state_percent": {"Cr 3d": 38, "Tl 6s": 27, "O 2p": 24, "the rest": 10}}, "ground_state": {"method": "r²SCAN", "program": "our DFT code", "energy_above_hull_meV_per_atom": 15, "magnetic_order": "none"}, "run_times": {"this_property": ["Our DFT code, r²SCAN single point with density of states (68 atoms, 3×3×3 k-mesh, 245-point k-mesh for the density of states): 6.0 min on 16 vCPUs (Intel Xeon)."]}}